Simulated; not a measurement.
{"formula": "Ca2TaIr4Ge3", "space_group": "P-4m2", "property": "Bader charges", "method": {"name": "r²SCAN, with Bader's analysis of the density", "program": "our DFT code", "known_error": "In our tests on over 100 crystals, our DFT code's and VASP's mean charges of an element differed by 0.01 e in the median, and by about 0.3 e at most, in perchlorates, where our DFT code's match a calculation with all the electrons."}, "notes": ["Sites are numbered by element in the order of the structure's list, and are given only where an element's atoms differ by 0.05 e or more.", "A Bader charge is not an oxidation state: in a salt it's usually smaller, and in an alloy it also counts how the atoms share the space.", "Our own script averages the atoms' charges, and gives any maximum of the density on a bond between two like atoms of a non-metal or metalloid to those atoms.", "Electrons between the atoms, as in an electride, count as an atom's unless the density has a maximum there.", "The values leave out spin–orbit coupling."], "structure": {"cell": {"a": 4.143, "c": 10.705}, "sites": [["Ca", "2g", 0, 0.5, 0.2645], ["Ta", "1a", 0, 0, 0], ["Ir", "1c", 0.5, 0.5, 0.5], ["Ir", "1d", 0, 0, 0.5], ["Ir", "2g", 0, 0.5, 0.8614], ["Ge", "1b", 0.5, 0.5, 0], ["Ge", "2g", 0, 0.5, 0.6265]], "relaxed_in": "r²SCAN", "starting_structure": "a calculated one from the Alexandria database"}, "values": {"mean_charges_e": {"Ca": 1.43, "Ta": 1.4, "Ir": -1.22, "Ge": 0.21}, "charges_of_unlike_sites_e": {"Ir1": -0.84, "Ir2": -0.86, "Ir3": -1.59}, "mean_basin_volumes_Å3": {"Ca": 13.0, "Ta": 15.2, "Ir": 23.8, "Ge": 15.8}}, "ground_state": {"method": "r²SCAN", "program": "our DFT code", "energy_above_hull_meV_per_atom": 41, "magnetic_order": "none"}, "run_times": {"this_property": ["Our DFT code, r²SCAN single point with Bader charges (10 atoms, 486 k-points): 63 s on 4 vCPUs (AMD EPYC)."]}}